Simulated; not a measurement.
{"formula": "Na3SbS4", "space_group": "P-42_1c", "property": "a first look at the phonon spectrum and its stability", "method": {"name": "harmonic phonons in a learned potential, starting from the crystal as relaxed in r²SCAN", "program": "the learned potential PET-OMAD", "settings": {"potential": "PET-OMAD"}, "run_in": "PET-OMAD", "by_quantity": ["standard entropy: PET-OMAD, harmonic, on a structure that the potential relaxed and DFT didn't, at 298 K", "heat capacity: PET-OMAD, harmonic, at constant volume, on a structure that the potential relaxed and DFT didn't, at 298 K", "highest phonon at Γ without LO–TO splitting: PET-OMAD, harmonic, on a structure that the potential relaxed and DFT didn't"], "in_general": "The potential, and not DFT, relaxes the crystal. Force constants come from moving each atom in a supercell. A potential has no electric fields or spins, so the LO–TO splitting is missing. In PET-MAD, 14 of 217 non-magnetic crystals known at room temperature have imaginary modes, and nine in ten of the stable ones' entropies lie within 8% of measured ones (CRC Handbook; Robie and Hemingway, 1995). The potential gives the forces, and no DFT is run. Our own scripts relax the crystal, and find the force constants and frequencies at the calculated wavevectors. phonopy interpolates, and the scripts sum over its modes."}, "notes": ["Dispersion: every mode's frequency in cm⁻¹ along three lines from Γ, in the reciprocal axes of the conventional cell, up to the wave that doubles the primitive cell. A point with * is interpolated."], "structure": {"cell": {"a": 7.133, "c": 7.34}, "sites": [["Na", "2a", 0, 0, 0], ["Na", "4d", 0, 0.5, 0.0783], ["Sb", "2b", 0, 0, 0.5], ["S", "8e", 0.1702, 0.2104, 0.3191]], "relaxed_in": "r²SCAN", "starting_structure": "a measured one from the Crystallography Open Database"}, "values": {"has_no_imaginary_phonon_by_a_learned_potential": true, "lowest_optical_phonon_at_Γ_(negative_if_imaginary)_by_a_learned_potential_in_cm⁻¹": 27, "highest_phonon_at_Γ_without_the_LO_shift_by_a_learned_potential_in_cm⁻¹": 380, "lowest_phonon_among_the_waves_that_double_the_cell_(negative_if_imaginary)_by_a_learned_potential_in_cm⁻¹": 18, "most_imaginary_phonon_(negative_or_0_if_there_is_none)_by_a_learned_potential_in_cm⁻¹": 0, "top_of_the_phonon_spectrum_by_a_learned_potential_in_cm⁻¹": 384, "mean_phonon_frequency_by_a_learned_potential_in_cm⁻¹": 162, "ratio_of_the_lowest_phonon_gap's_upper_edge_to_its_lower_(1_if_there_is_no_gap)_by_a_learned_potential": 1.61, "zero-point_energy_by_a_learned_potential_in_meV_per_atom": 30.2, "vibrational_entropy_at_298_K_by_a_learned_potential_in_J/(K·mol_of_atoms)": 36.8, "harmonic_heat_capacity_at_298_K_by_a_learned_potential_in_J/(K·mol_of_atoms)": 23.3}, "notes_on_the_results": {"notes": ["Harmonic phonons in the learned potential PET-OMAD, which learned PBEsol, from moving each atom in a supercell at least 20 Å across. The potential itself relaxed the crystal, to 22.72 Å³ per atom, and every value here is for that structure, which DFT didn't relax. The potential has no electric fields, so a polar insulator's LO–TO splitting is missing, and the top of its spectrum may be too low.", "Stability: no mode is imaginary at the wavevectors that were calculated, and the interpolation finds none between them, though it can miss a weak instability to a uniform strain.", "At Γ the optical modes are at 27 (×2), 58, 63 (×2), 68 (×2), 69, 70, 104 (×2), 104 (×2), 109, 119, 127 (×2), 130, 137, 140 (×2), 143, 148, 151 (×2), 152, 154, 166, 169, 175 (×2), 181, 182, 187 (×2), 197 (×2), 341, 343, 367 (×2), 367, 379 and 380 (×2) cm⁻¹. The whole spectrum's top is 384 cm⁻¹.", "On the zone's boundary, where a wave doubles the cell, the lowest mode at each point is 18 cm⁻¹ at Z, 29 cm⁻¹ at M, 29 cm⁻¹ at X, 41 cm⁻¹ at R and 54 cm⁻¹ at A. The softest has 55% of its kinetic energy on Na, 32% on S and 13% on Sb, and moves the atoms mostly perpendicular to c. Na moves furthest.", "Branches, with each element's share of their kinetic energy: 40 from 0 to 211 cm⁻¹ (45% Na, 44% S, 11% Sb); 2 from 341 to 343 cm⁻¹ (100% S); 6 from 367 to 384 cm⁻¹ (75% S, 24% Sb). The widest gap between them spans 130 cm⁻¹. The lowest gap runs from 211 to 341 cm⁻¹, and the frequency of its upper edge is 1.61 times that of its lower edge.", "The mean frequency is 162 cm⁻¹. By element it is 124 for Na, 155 for Sb and 193 for S. At 298 K the root-mean-square displacement along one axis, averaged over all directions, is 0.218 Å for Na, 0.127 Å for Sb and 0.163 Å for S. No displacement here counts as a value, and each may be far off, since they rest on a mode that is too near zero beside the calculation's noise.", "The zero-point energy is 30.2 meV per atom, and the vibrational free energy, with it, is −31 meV per atom at 298 K, −176 at 600 K and −426 at 1000 K. At 298 K the entropy is 36.8 and the heat capacity at constant volume 23.3 J/(K·mol of atoms), which is 94% of 3R. These leave out anharmonicity, thermal expansion and any part of the electrons or spins.", "Along (ζ, 0, 0), ζ = 0: 0 (×3), 27 (×2), 58, 63 (×2), 68 (×2), 69, 70, 104 (×2), 104 (×2), 109, 119, 127 (×2), 130, 137, 140 (×2), 143, 148, 151 (×2), 152, 154, 166, 169, 175 (×2), 181, 182, 187 (×2), 197 (×2), 341, 343, 367 (×2), 367, 379, 380 (×2); ζ = 1/4*: 19, 20, 28, 41, 45, 49, 62, 66, 70, 70, 73, 82, 98, 102, 104, 106, 111, 112, 126, 131, 132, 137, 138, 141, 142, 147, 149, 152, 154, 157, 163, 166, 172, 175, 183, 185, 188, 191, 202, 203, 341, 343, 368, 369, 373, 376, 377, 382; ζ = 1/2: 29 (×2), 35 (×2), 60 (×2), 65 (×2), 71 (×2), 84 (×2), 101 (×2), 103 (×2), 111 (×2), 124 (×2), 135 (×2), 138 (×2), 141 (×2), 152 (×2), 156 (×2), 163 (×2), 173 (×2), 183 (×2), 189 (×2), 211 (×2), 342 (×2), 371 (×2), 372 (×2), 383 (×2).", "Along (ζ, ζ, 0), ζ = 0: as above; ζ = 1/4*: 18, 35, 37, 45, 53, 53, 61, 68, 68, 75, 76, 86, 98, 101, 101, 109, 110, 113, 127, 131, 133, 133, 135, 141, 143, 146, 149, 150, 151, 157, 163, 165, 168, 177, 185, 190, 190, 192, 196, 208, 341, 342, 367, 369, 374, 376, 379, 381; ζ = 1/2: 29 (×2), 50 (×2), 58 (×2), 71 (×2), 79 (×2), 89 (×2), 97 (×2), 105 (×2), 115 (×2), 120 (×2), 133 (×2), 136 (×2), 142 (×2), 149 (×2), 156 (×2), 160 (×2), 182 (×2), 183 (×2), 189 (×2), 195 (×2), 342 (×2), 368 (×2), 373 (×2), 381 (×2).", "Along (0, 0, ζ), ζ = 0: as above; ζ = 1/4*: 11 (×2), 32 (×2), 36, 56 (×2), 69, 70 (×2), 73, 87, 97 (×2), 105, 111 (×2), 121, 127, 129 (×2), 132, 132, 137 (×2), 146, 157 (×2), 159, 162, 163, 164, 173 (×2), 188 (×2), 190, 192, 195 (×2), 341, 342, 368 (×2), 373, 377 (×2), 381; ζ = 1/2: 18 (×2), 30 (×2), 58 (×2), 62 (×2), 69 (×2), 95 (×4), 110 (×2), 112 (×2), 123 (×2), 133 (×2), 134 (×2), 136 (×2), 161 (×2), 164 (×2), 165 (×2), 168 (×2), 189 (×2), 191 (×2), 201 (×2), 341 (×2), 371 (×2), 372 (×2), 382 (×2)."]}, "run_times": {"this_calculation": ["The learned potential PET-OMAD, relaxation, and finite-displacement phonons in a supercell (256 atoms, 96 displacements): 83 s on 4 vCPUs (AMD EPYC).", "phonopy, phonon spectrum and thermal properties from given force constants (16 atoms): 3 s on 4 vCPUs (AMD EPYC).", "phonopy, phonon dispersion from given force constants (16 atoms): 2 s on 4 vCPUs (AMD EPYC).", "Together these used 5.9 vCPU-minutes."]}}